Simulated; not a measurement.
{"material": "amorphous B₅₆Si₄₄ oxynitride with 6% N", "nominal_atomic_percent": {"B": 20.97, "N": 3.75, "O": 58.79, "Si": 16.48}, "how_its_cells_were_made": "The learned potential PET-MAD-S 1.6 cooled 6 melts of about 102 atoms (starting temperature 4000 to 4500 K) at 110 to 120 K/ps, with its pressure corrected to DFT's, to 45% of their starting temperature, and then to 300 K in a few ps. VASP, in r²SCAN+rVV10 without spin, then relaxed each glass's atoms and volume at 0 K. Springs kept the hot anions from pairing. So fast a quench leaves more disorder than a real glass has, and the composition may really crystallise or unmix.", "caution": "Some of these results are doubtful; see the notes after them.", "cell": "Number 6 of 6. One cell's values scatter about the glass's.", "atoms_in_the_cell": {"B": 22, "N": 4, "O": 61, "Si": 17}, "structure": {"method": "A learned potential's quench, last relaxed in r²SCAN+rVV10 by our DFT code.", "cubic_cell_side_angstrom": 11.157, "positions_angstrom": {"B": [[0.76, 8.85, 0.49], [4.82, 6.59, 10.48], [5.88, 5.76, 4.76], [3.93, 3.24, 10.23], [7.42, 3.3, 2.0], [7.56, 5.63, 2.8], [10.66, 1.13, 4.01], [1.86, 4.85, 4.24], [4.67, 0.9, 4.09], [8.97, 1.08, 10.9], [4.75, 10.77, 8.81], [10.0, 3.27, 10.64], [8.16, 7.78, 1.57], [3.27, 2.8, 4.55], [4.88, 4.53, 6.61], [6.2, 0.18, 3.43], [1.46, 8.09, 6.12], [2.51, 6.64, 9.6], [8.87, 5.32, 10.14], [1.97, 1.89, 9.73], [0.19, 3.16, 5.19], [8.2, 6.78, 8.38]], "N": [[3.51, 1.54, 4.48], [2.13, 6.02, 3.42], [8.94, 11.09, 0.65], [1.53, 8.13, 1.5]], "O": [[5.97, 1.46, 3.94], [3.94, 7.93, 2.57], [1.24, 6.2, 9.74], [8.02, 1.22, 9.94], [0.39, 7.3, 6.46], [2.68, 7.51, 5.95], [10.57, 8.81, 0.53], [0.8, 5.55, 1.1], [4.53, 5.3, 2.3], [3.0, 4.07, 4.57], [2.27, 0.96, 10.7], [10.88, 9.2, 3.84], [4.67, 6.4, 4.58], [6.92, 6.04, 3.93], [5.82, 9.95, 8.56], [5.61, 5.7, 11.13], [3.36, 10.12, 1.04], [1.33, 9.42, 5.86], [9.29, 6.56, 7.58], [9.48, 9.83, 9.51], [10.0, 1.97, 11.02], [9.94, 6.1, 10.53], [8.05, 2.09, 1.91], [6.23, 3.48, 1.35], [3.86, 3.7, 0.34], [5.13, 3.12, 9.59], [0.92, 1.77, 8.9], [9.59, 2.36, 8.09], [7.28, 10.86, 2.81], [6.93, 2.36, 7.84], [0.69, 4.39, 4.73], [3.71, 10.27, 9.56], [4.96, 10.74, 3.67], [0.07, 3.86, 10.46], [10.82, 0.14, 7.51], [4.69, 3.22, 6.96], [8.69, 8.44, 2.66], [9.31, 7.42, 5.05], [2.25, 9.87, 3.43], [8.83, 3.99, 10.5], [5.35, 7.64, 9.81], [7.98, 4.33, 2.69], [2.79, 2.96, 9.54], [4.0, 5.43, 7.12], [9.73, 0.53, 3.24], [9.67, 9.1, 6.97], [8.1, 8.43, 0.36], [10.59, 2.47, 4.28], [3.45, 6.39, 10.56], [5.04, 7.86, 7.18], [0.43, 2.68, 6.45], [7.91, 5.86, 9.35], [1.36, 9.61, 10.67], [5.94, 4.87, 5.8], [0.55, 0.43, 4.53], [2.82, 7.32, 8.47], [8.28, 0.11, 7.62], [4.72, 0.88, 8.29], [7.42, 7.88, 8.18], [10.69, 6.76, 2.95], [7.77, 6.47, 1.73]], "Si": [[5.9, 8.33, 8.47], [0.98, 10.04, 4.41], [9.24, 9.56, 11.11], [0.99, 6.66, 2.25], [2.84, 9.06, 2.16], [5.35, 2.36, 8.16], [8.51, 0.57, 2.19], [9.88, 7.97, 3.64], [5.08, 4.54, 0.99], [3.82, 6.44, 3.2], [8.19, 1.55, 8.36], [9.95, 7.59, 6.52], [0.26, 5.45, 10.76], [11.05, 1.75, 7.68], [2.69, 10.55, 10.77], [3.67, 7.02, 7.12], [9.58, 10.34, 7.95]]}}, "density": {"method": "The volume that VASP's r²SCAN+rVV10 gave after the learned potential's quench.", "known_error": "It was 4% from the measured density (root mean square) in 45 oxide glasses and dense films.", "g_per_cm3": 2.09}, "thermal_conductivity": {"method": "Calculated by the harmonic theory of Allen and Feldman, in r²SCAN+rVV10 without spin, by our plane-wave PAW DFT code. That relaxed the cell's atoms again at its volume, to 0.003 eV/Å, and found its force constants by perturbation theory, at 500 eV and Γ. They were interpolated to 4×4×4 wavevectors, with the long-ranged forces of the Born charges. A mode's diffusivity sums its couplings to the others by the heat flux, and we gave that sum's delta function a Gaussian's standard deviation of 1.8 meV, which is four spacings of the lower half of the modes. The modes have Bose–Einstein statistics, and the structure is frozen at every temperature. Anharmonicity, the long free paths of sound waves, any electrons' heat and a film's interfaces are left out.", "known_error": "It usually reads low, and it failed its check on films. For about 55 bulk oxide glasses at room temperature, it gave a median 0.8 of the measured value, and 0.65 to 1.1 for eight in ten. About a quarter of those were measured as diffusivities, which we multiplied by our own heat capacities. For 19 oxide and nitride films the median was 0.8 too, but that range was 0.5 to 1.6, and it predicted the changes between one laboratory's films no better than assuming none. In–Zn and In–Ga–Zn oxides read 0.45 to 0.75, and no oxide of Hf or Zr could be checked. Other temperatures are nearly unchecked, and the cold values can be much lower still, as Si₃N₄'s was at 100 K.", "at_300_k_w_per_m_k": 0.712, "along_x_y_and_z_at_300_k_w_per_m_k": [0.699, 0.742, 0.693], "by_temperature_w_per_m_k": {"100 K": 0.343, "150 K": 0.473, "200 K": 0.572, "250 K": 0.65, "300 K": 0.712, "400 K": 0.804, "500 K": 0.869, "600 K": 0.914}}, "dielectric_response": {"method": "Perturbation theory in r²SCAN+rVV10 by our DFT code, on a shifted 2×2×2 mesh, with the ions' part from the harmonic modes at Γ. One soft mode can dominate that part in a cell.", "known_error": "These weren't themselves checked against measurements. In 356 oxide cells both constants were a median 2% above those of a method in VASP, whose static constant erred by about 25% against measured oxides. That one was 1.6 to 1.8 times too high for five of nine films with much La or Zr, and only 0.4 to 0.6 of the four highest measured constants, those of Nb₂O₅, SrTa₂O₆, LaLuO₃ and a bismuth borate.", "electronic_dielectric_constant": 2.23, "static_dielectric_constant": 3.73, "mean_born_charges_e": {"B": 2.19, "N": -1.87, "O": -1.58, "Si": 3.26}}, "notes_on_the_results": {"caution": ["In this cell, as last relaxed in r²SCAN+rVV10 by our DFT code, boron has only two neighbours within 2 Å at 1 of 22 sites. The learned potential's fast quench often leaves such atoms, which a real glass needn't have. In r²SCAN+rVV10, cells with them typically have a harmonic mode at 1,800 to 2,100 cm⁻¹, which cells without them lack."]}, "run_times": ["r²SCAN+rVV10 relaxation, perturbation theory with a field and Allen–Feldman sums in our DFT code (104 atoms): 440 s on 16 vCPUs (AMD EPYC)."]}